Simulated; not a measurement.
{"formula": "LiHgCl3", "space_group": "Cmc2_1", "property": "orbital make-up of the electronic states", "method": {"name": "r²SCAN+rVV10, with Löwdin's projections of the states", "program": "our DFT code", "known_error": "In our tests on 61 crystals, our DFT code and VASP agreed within 0.05 eV on a centre and 1 point on a share nine times in ten, but another choice of orbitals often changes a share by 10 to 60% of itself, and typically moves a centre by 0.1 eV, or by 0.3 for an early metal's d and 0.7 for a metal's p."}, "notes": ["Our DFT code projects the states on free atoms' orbitals, made orthogonal by Löwdin's method, and our own script averages over energy, so counts and shares are approximate.", "A shell's centre is the mean energy of the middle 80% of its filled states, over all its element's atoms, and its marks are the means around their 10% and 90% points. Its count includes its share of the bonds, so a formally empty shell has one too.", "Energies are from the valence-band top, and states are counted down to −17 eV. A shell may have gaps between its marks, so its centre is a mean and needn't be a level. Weight in a distant band can pull a mark far out, and the centre too.", "The shares of the highest filled and the lowest empty state are means over any states that are degenerate with them. Those within 0.3 eV can differ, since a flatter band nearby can outweigh that state.", "These states are calculated without spin–orbit coupling, which would split Hg 5d.", "The remaining notes are on the crystal's structure and ground state.", "The gap of a halide in r²SCAN+rVV10 is typically 25 to 35% too narrow, by our tests."], "caution": "Some of these results are doubtful; see the notes after them.", "structure": {"cell": {"a": 4.352, "b": 17.495, "c": 6.192}, "sites": [["Li", "4a", 0, 0.1182, 0], ["Hg", "4a", 0, 0.3496, 0.039], ["Cl", "4a", 0, 0.0857, 0.3653], ["Cl", "4a", 0, 0.2384, 0.7954], ["Cl", "4a", 0, 0.4231, 0.3769]], "relaxed_in": "r²SCAN+rVV10", "starting_structure": "a calculated one from the Alexandria database"}, "values": {"filled_shells": {"Hg 5d": {"electrons_per_atom": 10.0, "centre_eV": -5.22, "lower_mark_eV": -5.8, "upper_mark_eV": -3.3}, "Cl 3p": {"electrons_per_atom": 5.6, "centre_eV": -1.66, "lower_mark_eV": -3.9, "upper_mark_eV": -0.5}}, "shares_within_0.3_eV_of_the_valence_band_top_percent": {"Cl 3p": 84, "Hg 5d": 14, "the rest": 2}, "shares_within_0.3_eV_of_the_conduction_band_bottom_percent": {"Cl 3p": 31, "Hg 5d": 2, "the rest": 67}, "shares_of_the_highest_filled_state_percent": {"Cl 3p": 81, "Hg 5d": 15, "the rest": 4}, "shares_of_the_lowest_empty_state_percent": {"Cl 3p": 28, "Hg 5d": 2, "the rest": 70}}, "ground_state": {"method": "r²SCAN+rVV10", "program": "our DFT code", "energy_above_hull_meV_per_atom": 46, "magnetic_order": "none"}, "notes_on_the_results": {"notes": ["The rest of the states lies in shells that aren't named, such as most elements' outer s, or in no orbital, as between the atoms. At the conduction-band bottom it is so large that the named shells are a poor description. Most metals' empty p shells aren't projected on, so their neighbours' counts and shares take in part of that weight."]}, "run_times": {"this_property": ["Our DFT code, r²SCAN+rVV10 single point with density of states (10 atoms, 144 k-points, 1,521-point k-mesh for the density of states): 60 s on 16 vCPUs (Intel Xeon)."]}}